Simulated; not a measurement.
{"what": "Modifying a surface, as before an etch: added Cl, on bare cubic TaN(100)", "coverage": "12 Cl atoms in the cell, which is 15.6 per nm², or 3/2 for each (1×1) cell of the unreconstructed face", "series": "The coverage changes, through 1, 2, 4, 6, 8, 12 and 16 in the cell.", "method": "Plane-wave PAW DFT in our DFT code, with a smooth cutoff centred on 570 eV, a shifted 4×4 mesh, a dipole correction, and Gaussian smearing of 0.2 eV, extrapolated to zero. Slabs and gases were relaxed in r²SCAN+rVV10. RPBE and rev-vdW-DF2 are single points on the r²SCAN+rVV10 structures and lattice, and of those only rev-vdW-DF2 has dispersion. The cell keeps the untreated lattice, so a modified layer can be strained. Energies have no zero-point, thermal or spin–orbit terms, and none is a barrier. Each slab's energy had a search for lower electronic states, spin-polarised ones included. Each gas is the lowest of a few shapes, in each functional's own lowest spin, which needn't be the measured ground state.", "starting_surface": "Ta₃₂N₃₂, over 77.0 Å². The slab was cut from the bulk crystal, with 4 atomic layers. The lowest 2 are held at the bulk's places.", "search": "Basin hopping with short anneals, on the learned potentials PET-MAD-XS and PET-MAD-S (1.6), which have no spin, tried 15,641 structures, with the added atoms on the surface, in its bonds and beneath it. From the lowest, 200 more were tried on another learned potential. The lowest structures at a neighbouring coverage (after a further search) and with other added elements were also tried here, first on a learned potential. The surface's own atoms could move, but none was added or lost. A structure didn't count if a molecule had come off, if two like added atoms had bonded, if one lay among the held atoms, or if it stood over 6 Å above the starting top. DFT calculated 20 of them and relaxed 3, with PET-MAD-S choosing the optimiser's steps. DFT ranked them without spin, apart from the few that had a search for lower states. The lowest in this cell needn't be the real surface's form, nor one that it can reach.", "known_errors": "This surface's values haven't been checked against measurements. On elemental metals, r²SCAN+rVV10 overbound 14 measured adatoms by a mean 12% of their bonds (0.41 eV), and RPBE erred by 5%. Against nine measured enthalpies of reactions among main-group gases, the bare electronic energies were off by a mean 2% (0.16 eV) in r²SCAN+rVV10, 8% in RPBE, 5% in rev-vdW-DF2 and 2% in HSE06. Against four of tungsten's fluorides, which also lack spin–orbit coupling, r²SCAN+rVV10 overbound by a mean 7% (0.9 eV). Removal energies haven't been checked against measurements, and aren't etch rates. They can jump by several eV between coverages, with how well the hole heals. Of about 1,600 whose remaining atoms another calculation also reached, a fifth were over 10% lower with the rest in its lowest known form. RPBE's removal energies can be far below the others'. In one test each on Si, TiN and HfO₂, relaxing the slabs in RPBE at its own volume raised them by 1, 5 and 19% (up to 0.65 eV), which closed under a fifth of that difference. A second search, twice as hard and from another seed, ended over 0.05 eV a cell above or below the first in 3 of 78 plain overlayers, and in 33 of 76 rebuilt layers. Those 33 differed by a median 3% of the mean reaction energy (0.04 eV), and four by over 10%. On the same structures and one k-point, VASP differed from our DFT code by a mean 0.7% in both 173 reaction energies (0.01 eV) and 100 removal energies (0.03 eV). Lower structures can still have been missed. A rebuilt layer's shift of levels depends on the structure that its search ended in, which all the methods share. In 76 such layers a second search moved it by a mean 22% (0.24 eV) in r²SCAN+rVV10, and by up to 2 eV, with a change of sign. It moved 78 plain overlayers' shifts by a mean 4%, and seven of those by 0.05 to 0.5 eV. We relaxed four structures on this face again in r²SCAN+rVV10, on a slab with two more free layers. That lowered their mean reaction energies by 1 to 6% (0.06 to 0.30 eV), and moved their changes of the work function by at most 8%. The thicker slab needn't be converged either.", "doubts": ["Some of these results are doubtful; see the notes after them."], "lowest_structure_in_r²SCAN+rVV10": "Back bonds broken in the cell: 16. Added atoms that lie beneath a neighbour: 8. Atoms other than H, N, O, S and halogens that lie over 1.2 Å from the starting places that they best match: 8 Ta (up to 5.0 Å; 8 lifted by over 1.5 Å, and at most 4.9). With so many moved, another matching of the atoms could give far fewer broken and new bonds. The added atoms have parted a group of 32 of its own atoms from the rest, so which atom came from where is unsure.", "reaction_energies_eV (negative is downhill)": [{"reaction": "1/2 Cl₂(g) → Cl(surface)", "mean_from_the_starting_surface": {"r²SCAN+rVV10": -2.42, "RPBE": -1.88, "rev-vdW-DF2": -2.16}, "methods_on_its_sign": "they agree", "mean_from_8_to_12_in_the_cell": {"r²SCAN+rVV10": -2.01, "RPBE": -1.86, "rev-vdW-DF2": -1.78}}, {"reaction": "Cl(g) → Cl(surface)", "mean_from_the_starting_surface": {"r²SCAN+rVV10": -3.72, "RPBE": -3.18, "rev-vdW-DF2": -3.57}, "methods_on_its_sign": "they agree"}, {"reaction": "HCl(g) → Cl(surface) + 1/2 H₂(g)", "mean_from_the_starting_surface": {"r²SCAN+rVV10": -1.46, "RPBE": -0.98, "rev-vdW-DF2": -1.29}, "methods_on_its_sign": "they agree"}], "taking_off_an_atom": {"about": "The energy to take one atom of the surface into the gas, alone or with ligands from within 5 Å. PET-MAD-S ranked up to 12 unlike atoms that have enough within that reach, mostly with only their own and the nearest others, and DFT relaxed what the easiest of those left behind. That had no further search, so each value is an upper bound on its reaction's energy in this cell. A lone atom was taken from a modified site. Bonds and moves are net changes, since a like atom can drop into the hole. Only these products were tried.", "from_this_surface": [{"leaves_as": "TaCl(g)", "its_unpaired_electrons_in_r²SCAN+rVV10": 4, "energy_eV": {"r²SCAN+rVV10": 8.01, "RPBE": 6.44, "rev-vdW-DF2": 8.1}, "methods_on_the_sign": "they agree", "bonds_cut": {"Ta–N": 5}, "its_ligands": "It had 1 of its 1 ligand already.", "atoms_tried": 8, "largest_move_of_the_rest_Å": 0.28, "doubts": ["Some of these results are doubtful; see the notes after them."], "notes_on_the_results": {"doubts": ["It's magnetic in r²SCAN+rVV10 (1.4 μB over all atoms) but hardly or not at all in RPBE, so that may be r²SCAN's known excess of magnetism."]}}, {"leaves_as": "TaCl₅(g)", "its_unpaired_electrons_in_r²SCAN+rVV10": 0, "energy_eV": {"r²SCAN+rVV10": 7.05, "RPBE": 3.15, "rev-vdW-DF2": 6.15}, "methods_on_the_sign": "they agree", "bonds_cut": {"Ta–N": 5, "Ta–Cl": 6}, "its_ligands": "It had none of its 5 ligands, and took 5 from other atoms.", "atoms_tried": 5, "largest_move_of_the_rest_Å": 0.37, "doubts": ["Some of these results are doubtful; see the notes after them."], "with_the_rest_in_its_lowest_known_form": {"about": "Another calculation reached a lower structure of the remaining atoms, by taking TaCl off the surface with added Cl (8 in the cell). Getting there from this one may take several hops, which weren't calculated.", "energy_eV": {"r²SCAN+rVV10": 1.66, "RPBE": 0.17, "rev-vdW-DF2": 1.3}, "doubts": ["Some of these results are doubtful; see the notes after them."], "notes_on_the_results": {"doubts": ["It's magnetic in r²SCAN+rVV10 (1.7 μB over all atoms) but hardly or not at all in RPBE, so that may be r²SCAN's known excess of magnetism."]}}, "notes_on_the_results": {"doubts": ["It's magnetic in r²SCAN+rVV10 (1.9 μB over all atoms) but hardly or not at all in RPBE, so that may be r²SCAN's known excess of magnetism."]}}], "from_the_starting_surface": [{"leaves_as": "Ta(g)", "its_unpaired_electrons_in_r²SCAN+rVV10": 3, "energy_eV": {"r²SCAN+rVV10": 9.05, "RPBE": 7.91, "rev-vdW-DF2": 9.18}, "methods_on_the_sign": "they agree", "bonds_cut": {"Ta–N": 5}, "atoms_tried": 1, "largest_move_of_the_rest_Å": 0.29}]}, "the_modified_layer": {"about": "All in r²SCAN+rVV10, as means over each group. For the surface's own atoms, two numbers are the values before and after the modification. Bonds are judged by distance. A back bond joins two of the starting surface's atoms, other than H and terminal groups, and counts as broken once it's 25% longer or another atom has gone into it. ICOHP (more negative for a stronger covalent bond, and not a bond energy) and the bond order ICOBI come from our DFT code's own, still provisional projection, and compare only between bonds of the same elements. Bader's charges are left out where their basins are in doubt. Löwdin's depend on the projection, and show only trends.", "added_atoms": [{"atoms": "8 Cl, bonded to 2 Ta, with at least one of those over 0.6 Å above it", "height_over_those_Å": -0.03, "Bader_charge_e": -0.66, "Löwdin_charge_e": -0.26, "Cl–Ta": {"length_Å": 2.49, "range_Å": [2.42, 2.61], "ICOHP_eV": -3.57, "ICOBI": 0.47}}, {"atoms": "4 Cl, bonded to 1 Ta", "height_over_those_Å": 2.33, "Bader_charge_e": -0.61, "Löwdin_charge_e": -0.32, "Cl–Ta": {"length_Å": 2.368, "ICOHP_eV": -4.97, "ICOBI": 0.78}}], "lowest_and_highest_added_atom_over_the_starting_top_Å": [-2.17, 4.93], "mean_distance_to_the_nearest_like_added_atom_Å": {"Cl": 3.37}, "the_surface's_atoms": [{"atoms": "16 Ta, bonded to 1 Cl of the added atoms", "rise_Å": 0.36, "Bader_charge_e": [1.94, 2.07], "change_of_Löwdin_charge_e": 0.06, "back_bonds_an_atom": {"before": 5.5, "kept": 5.0, "broken": 0.5}, "kept_back_bonds": {"to": "N", "length_Å": [2.191, 2.194], "ICOHP_eV": [-3.91, -3.97], "ICOBI": [0.51, 0.523]}}, {"atoms": "4 lifted Ta, bonded to 1 Cl of the added atoms", "rise_Å": 4.89, "Bader_charge_e": [1.65, 2.15], "change_of_Löwdin_charge_e": 0.28, "back_bonds_an_atom": {"before": 6.0, "kept": 5.0, "broken": 1.0}, "kept_back_bonds": {"to": "N", "length_Å": [2.233, 2.208], "ICOHP_eV": [-3.29, -3.87], "ICOBI": [0.401, 0.516]}}], "broken_back_bonds_in_the_cell": 16, "the_cell's_net_and_summed_absolute_moments_μB": {"after": [1.5, 1.4], "note": "1.4 of that last sum lies on the held atoms at the slab's back, and not in the modified layer."}}, "levels_eV": {"work_function_before_and_after": {"r²SCAN+rVV10": [3.12, 5.92], "RPBE": [2.94, 5.68], "rev-vdW-DF2": [3.52, 6.0]}, "its_change": {"r²SCAN+rVV10": 2.79, "RPBE": 2.74, "rev-vdW-DF2": 2.49}}, "other_structures": {"others_that_r²SCAN+rVV10_relaxed_to_within_0.01_to_0.2_eV_a_cell": 2}, "structure": {"about": "Relaxed in r²SCAN+rVV10, in Cartesian Å, and without its 16 deepest atoms.", "cell": [[8.774, 0.0, 0.0], [0.0, 8.774, 0.0], [0.0, 0.0, 26.0]], "added": ["Cl 4.67 6.33 13.71", "Cl 4.66 2.45 13.71", "Cl 8.74 6.77 13.63", "Cl 8.74 2.01 13.63", "Cl 4.39 0.00 6.69", "Cl 2.21 6.57 6.66", "Cl 2.21 2.21 6.66", "Cl 0.02 4.39 6.65", "Cl 4.38 4.39 6.63", "Cl 6.57 6.62 6.63", "Cl 6.57 2.16 6.63", "Cl 0.00 8.77 6.62"], "others": ["N 4.36 0.00 11.66", "N 8.75 4.39 11.46", "N 2.30 6.56 11.41", "Ta 4.40 6.74 11.40", "Ta 4.40 2.03 11.40", "N 2.30 2.21 11.40", "Ta 0.13 6.45 11.29", "Ta 0.13 2.33 11.28", "Ta 6.50 8.77 11.21", "Ta 2.14 4.39 11.21", "N 6.61 6.60 11.20", "N 6.61 2.18 11.20", "N 4.39 4.39 11.20", "Ta 2.24 8.77 11.18", "N 0.01 8.77 11.16", "Ta 6.56 4.39 11.09", "Ta 4.42 0.00 9.30", "N 4.41 6.56 9.21", "N 4.41 2.22 9.21", "N 2.22 4.39 9.20", "N 6.60 0.00 9.20", "Ta 2.11 6.69 9.19", "Ta 2.11 2.08 9.19", "Ta 8.74 4.38 9.17", "Ta 4.51 4.39 9.15", "Ta 0.11 0.01 9.13", "Ta 6.62 6.43 9.11", "Ta 6.61 2.35 9.11", "N 8.72 6.61 9.05", "N 8.72 2.17 9.04", "N 2.27 0.00 9.00", "N 6.63 4.39 8.84", "Ta 4.39 4.39 4.19", "Ta 6.58 6.58 4.19", "Ta 4.39 0.00 4.19", "Ta 6.58 2.19 4.19", "Ta 0.00 4.39 4.19", "Ta 2.19 6.58 4.19", "Ta 0.00 0.00 4.19", "Ta 2.19 2.19 4.19", "N 6.58 4.39 4.19", "N 0.00 6.58 4.19", "N 6.58 0.00 4.19", "N 0.00 2.19 4.19", "N 2.19 4.39 4.19", "N 4.39 6.58 4.19", "N 2.19 0.00 4.19", "N 4.39 2.19 4.19"]}, "notes_on_the_results": {"doubts": ["It's magnetic in r²SCAN+rVV10 (1.4 μB over all atoms) but hardly or not at all in RPBE, so that may be r²SCAN's known excess of magnetism.", "An added atom is bonded to a held one, so the slab is thin for this layer.", "In r²SCAN+rVV10 the work function of the slab's held back has moved by -0.33 eV (8%), so the slab is thin for this layer."]}, "run_times": ["r²SCAN+rVV10 relaxation of the starting surface in our DFT code, with other functionals' single points (64 atoms): 1,971 s on 16 vCPUs (AMD EPYC).", "r²SCAN+rVV10 relaxations of a gas in our DFT code, with other functionals' single points, 7 runs (1 to 6 atoms): 29 to 3,354 s each on 8 vCPUs (AMD EPYC).", "relaxations with the treatment undone, on the learned potential PET-MAD-S (1.6): 31 s on 32 vCPUs (AMD EPYC 9755).", "r²SCAN+rVV10 relaxations of the surfaces that products leave behind, in our DFT code, with other functionals' single points, 3 runs (63 to 74 atoms): 1,240 to 11,291 s each on 32 vCPUs (AMD EPYC, AMD EPYC 9755).", "basin hopping on the learned potentials PET-MAD-XS and PET-MAD-S (1.6), 4 runs (76 atoms): 1,325 to 1,821 s each on 16 vCPUs (AMD EPYC).", "random changes to structures, with no calculation: 7 s on 4 vCPUs (AMD EPYC).", "relaxations with a learned potential, and not DFT, 2 runs (76 atoms): 4 to 35 s each on one shared H100.", "r²SCAN+rVV10 relaxations of a coverage's candidates in our DFT code, with other functionals' single points (76 atoms): 5,034 s on 32 vCPUs (Intel Xeon)."]}